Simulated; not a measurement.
{"formula": "GdScBr6", "space_group": "C2", "property": "lattice thermal conductivity", "of": {"temperature_K": 600}, "method": {"name": "the phonons' Boltzmann equation with three-phonon, four-phonon and isotope scattering but none by spins, and wave-like tunnelling between branches, on forces from r²SCAN+rVV10", "program": "The DFT code, phono3py 4.13 and FourPhonon 1.3, with our own scripts for the force constants", "known_error": "In our tests near 300 K, some in PBEsol, crystals that were too anharmonic for this method or had imaginary modes came out at 0.3 to 4 times the measured value."}, "notes": ["Gd and Sc are ordered here on sites with like surroundings, over which a real sample may mix them at random. The conductivity is the ordered model's. Scattering by disorder is left out, so the disordered alloy's may be several times lower, above all where it mixes unlike masses.", "The forces are those of the ferromagnetic state that was calculated, at 0 K. Heat that the spins carry is left out, and so is their scattering of phonons. That scattering would lower the lattice's part, above all where the spins are disordered. In our test at 300 K, MnF₂, MnO and MnTe, and NiO and Fe₂O₃ with a U, came out at 0.7 to 1.4 times their measured conductivities, but Cr₂O₃ at 3.4 times.", "An element's sites are numbered in the order in which the structure lists them.", "Wavevectors q are in the reciprocal axes of the conventional cell. After ≡ comes the shortest equivalent one.", "The remaining notes are on the crystal's structure and ground state.", "The gap of a halide in r²SCAN+rVV10 is typically 25 to 35% too narrow, by our tests.", "r²SCAN+rVV10 can choose the wrong magnetic order, or give one to a crystal that really has none."], "caution": "Some of these results are doubtful; see the notes after them.", "structure": {"cell": {"a": 6.92, "b": 11.975, "c": 6.713, "beta": 110.04}, "sites": [["Gd", "2a", 0, 0, 0], ["Sc", "2a", 0, 0.6674, 0], ["Br", "4c", 0.2306, 0.8246, 0.2501], ["Br", "4c", 0.232, 0.6649, 0.7576], ["Br", "4c", 0.2418, 0.5128, 0.2461]], "relaxed_in": "r²SCAN+rVV10", "starting_structure": "a guess, made by putting other elements into another crystal's structure, and relaxing or resizing it with learned potentials"}, "values": {"conductivity_W_per_m_K": null}, "ground_state": {"method": "r²SCAN+rVV10", "program": "dft", "energy_above_hull_meV_per_atom": 19, "magnetic_order": "ferromagnetic", "kind_of_order_is_decided_in_this_method": false}, "notes_on_the_results": {"notes": ["The conductivity isn't settled, since at 600 K the calculated widths of its phonons are on average 8.1% of their frequencies, and we trust this perturbation theory only up to 8%. Without four-phonon scattering, whose calculated rates are unsure once they are so high, the mean width would be 4.7%. The fitted force constants give no imaginary phonon.", "Much of the heat would pass by tunnelling between modes, which this method overestimates in a crystal of weakly bound layers, chains or molecules. The solution itself came to 0.36 W/(m K), as a mean over directions. That and the figures below may be far off, and count as no values. In our tests, crystals that were too anharmonic mostly came out at 0.4 to 0.9 times their measured conductivities, but CuI at 4 times. The force constants were fitted to the forces in 178 randomly displaced supercells, with Born charges found by perturbation theory with PBEsol, on the crystal as relaxed in that.", "By direction, the solution came to 0.44 W/(m K) along a, 0.43 along b and 0.23 along c, and its principal values are 0.20, 0.43 and 0.44. The lowest lies 1° from the normal to a and b. The lowest isn't settled, since much of it is tunnelling between modes, which this method overestimates across weakly bound layers or chains.", "The heat capacity is 1.26 MJ/(m³ K). In displacements as large as classical thermal motion's, the cubic forces are 29% of the harmonic ones. The strongest bonds set that figure, which says little of a loosely held atom. Over all the modes, most of which carry little heat, the phonons' widths are on average 8.1% of their frequencies, and would be 4.7% without four-phonon scattering. Four-phonon collisions make 30% of the scattering of those that carry the heat.", "Half of the heat is carried by phonons below 22 cm⁻¹, and nine tenths below 72, in a spectrum that reaches 278 and whose widest gap runs from 190 to 238. Half is carried by free paths of over 6.3 nm, in modes that hold 1.0% of the heat capacity. Half is carried by phonons that are faster than 1.3 km/s, and half by those that live longer than 4.4 ps. These medians follow whichever modes still carry the heat, so more scattering can raise them.", "By frequency, in steps of 20 cm⁻¹ from zero, the shares of the heat are 46, 34, 6, 6, 1, 1, 0, 0 and 1%, with 4% above 180. By branch, counted from the lowest at each wavevector, the first 6 carry 21, 28, 31, 4, 1 and 1%, and the other 18 together 14%.", "These are the 8 modes with the largest shares of the heat on this mesh of 1,210 wavevectors, each with its number of equivalent wavevectors, its frequency, speed and lifetime, and their joint share: branch 3 at q = (1/11, 1/5, 0), ×4, 18 cm⁻¹, 2.4 km/s, 12 ps, 2.6%; branch 3 at q = (0, 1/5, 0), ×2, 15 cm⁻¹, 2.6 km/s, 14 ps, 2.5%; branch 3 at q = (1/11, 0, 0), ×2, 12 cm⁻¹, 2.6 km/s, 20 ps, 2.4%; branch 3 at q = (0, 1/5, 1/11), ×4, 16 cm⁻¹, 2.4 km/s, 9.6 ps, 2.0%; branch 3 at q = (1/11, 1/5, −1/11), ×4, 19 cm⁻¹, 2.4 km/s, 9.2 ps, 2.0%; branch 3 at q = (1/11, 0, −1/11), ×2, 12 cm⁻¹, 2.4 km/s, 16 ps, 1.9%; branch 2 at q = (1/11, 0, 0), ×2, 6 cm⁻¹, 1.3 km/s, 52 ps, 1.6%; branch 2 at q = (1/11, 1/5, 0), ×4, 10 cm⁻¹, 1.4 km/s, 17 ps, 1.2%. The modes nearest Γ also stand for the longer waves that the mesh misses, so their shares, and those of the lowest frequencies, depend on the mesh. The four-phonon rates are sampled at random, so the lifetime and share of a mode that is scattered mostly that way can be far off.", "It would be 35% higher without four-phonon scattering, the same with one isotope of each element, and the same by relaxation times, which treat every collision as resisting the flow. Tunnelling between modes gives 35% of it, or 0.13 W/(m K), which is left out of the shares of the heat above. Our own correction for the longest sound waves, which phono3py's mesh samples poorly, gives 8% of the conductivity. In grains of 100 nm, whose walls scatter every phonon, it is 0.33 W/(m K), or 92% as much. That includes 0.13 W/(m K) of tunnelling, which was calculated again with the walls' scattering added to the modes' widths. Of the heat in those grains, tunnelling aside, half is carried below 23 cm⁻¹ and nine tenths below 75, and the lowest three branches carry 78%. Tunnelling isn't calculated again for the mean values without four-phonon scattering and with one isotope of each element, but is held at 0.13 W/(m K).", "By the fitted force constants, the lowest optical mode at Γ is 37 cm⁻¹, with 72% of its kinetic energy on Br (33% on Br3 and 21% on Br1) and 26% on Gd; and the lowest mode of the waves that double the cell, at the zone-boundary point q = (1, 0, 0) ≡ (0, 1, 0), is 17 cm⁻¹, with 79% of its kinetic energy on Br (44% on Br3 and 27% on Br2) and 16% on Gd. Under 40 cm⁻¹ the fit can be off by tens of cm⁻¹, and can hide a weak instability. A mode can be low because its atoms are heavy, so these shares needn't show which atom is held most loosely.", "At 600 K its phonons are strongly damped. Heat then also shifts their frequencies, which is left out, and can change the value by a third or more.", "A separate calculation of its harmonic spectrum, by frozen waves, found no imaginary mode at its own wavevectors.", "The remaining notes are on the crystal's structure and ground state.", "The magnetic order is undecided, since the lowest states are too close to rank with confidence.", "The gap depends on the order: in r²SCAN+rVV10 and on the same k-points, another state, with opposed spins and no net moment, has a gap that is 0.07 eV wider."]}, "run_times": {"this_property": ["Drawing of randomly displaced supercells: 1 s on 4 vCPUs (Intel Xeon).", "r²SCAN+rVV10 single point, 134 runs (spin-polarised): from 9 s (40 atoms, 2 k-points) to 58 s (40 atoms, 2×2×2 k-mesh) on 16 vCPUs (Intel Xeon), summing to 41 min.", "r²SCAN+rVV10 single point, 48 runs (spin-polarised): from 26 s (24 atoms, 4 k-points) to 54 s (32 atoms, 2 k-points) on 4 vCPUs (Intel Xeon), summing to 30 min.", "PBEsol single point (8 atoms, 36 k-points, spin-polarised): 21 s on 4 vCPUs (Intel Xeon).", "PBEsol relaxation (8 atoms, 36 k-points, spin-polarised, 7 steps): 51 s on 4 vCPUs (Intel Xeon).", "PBEsol relaxation (8 atoms, 135 k-points, spin-polarised, 2 steps): 19 s on 16 vCPUs (Intel Xeon).", "PBEsol single point with band energies, 2 runs (8 atoms, 135 k-points, spin-polarised): 16 s (bands at 67 k-points) and 24 s (bands at 39 k-points) on 16 vCPUs (Intel Xeon).", "PBEsol DFPT permittivity and Born charges with their ground state (8 atoms, 63 k-points, further k-points of its own for the field's response, spin-polarised): 37 s on 16 vCPUs (Intel Xeon).", "phono3py and FourPhonon, phonon Boltzmann transport with three-phonon scattering and randomly sampled four-phonon processes, after a fit of force constants to given forces (8 atoms, 1,210 three-phonon q-points): 7.9 min on 16 vCPUs (AMD EPYC).", "Together these used 16 vCPU-hours."]}}